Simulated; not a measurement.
{"material": "amorphous SiO₂/largely crystalline HfO₂ with an oxide layer of 50% La and 50% Y", "family": "dipole layers between amorphous silica and largely crystalline hafnia", "design": {"dopant": "Y", "codopant": "La", "share": 50}, "added_cations_1e14_per_cm2": {"La": 3.63, "Y": 3.63}, "method": "Learned potentials made this structure. NEP89 quenched the two films, and PET-MAD relaxed them, and then, with every mass set to 25 u, melted the middle of the stack at 5000 K, held it at 3200 K for 4.5 ps, cooled it to 1400 K in 9 ps and then to 100 K, and relaxed it. r²SCAN at 500 eV (PAW, Γ point, dipole correction) then relaxed it for up to 12 steps, towards 0.12 eV/Å. Atoms tagged 0 stayed where the potentials put them, and those tagged 2 moved as one body. The undoped stacks' and crystalline oxides' values were calculated beforehand in the DFT code, with the same PAW files. A threshold shift is the vacuum step of a blank, which is the same stack with a layer of HfO₂, less this stack's.", "check_against_measurements": "This method missed its check: for six elements, differences between mean shifts were 0.32 V off, where 0.25 was allowed and predicting no change gives 0.44. That supports a large change's direction, and not its size. The other quantities are unchecked. Measured with Y alone, in other stacks: −0.14 V for 0.1 nm of its oxide, and −0.22 V for 0.7 nm (Zheng et al., IEEE Transactions on Electron Devices, 2022).", "limits": "There is no silicon channel, gate metal or fixed charge, and the layer was put at the interface by hand. The potentials have no explicit long-range electrostatics. PET-MAD's energies favour large dipoles more than r²SCAN's do, so it probably exaggerates differences between layers. The slab's free faces can set its gap. The melt's height is fixed by an assumed volume for each oxide, which the added thickness mostly repeats.", "note": "This is one small glass. Its step scatters from glass to glass by 0.6 to 1.2 V, depending on the layer, so only the mean of many is a prediction. A state's shares are as the DFT code divides it among the atoms, and another division would give other shares.", "zero_of_the_shifts": "The blank only adds HfO₂ to HfO₂, which should shift nothing, yet its vacuum step lies 0.26 ± 0.05 V from that of the stack with no layer, for an unknown cause. So the zero of these shifts is unsure by about that much, and those from the blank were mostly more negative than the measured ones.", "threshold_shift_of_all_cells_V": {"mean": -0.47, "standard_error": 0.073, "cells": 127, "mean_from_the_stack_with_no_layer": -0.209}, "r2SCAN": {"vacuum_step_hafnia_less_silica_eV": -0.548, "slab_gap_eV": 4.151, "highest_filled_state_shares": {"O": 0.95, "Si": 0.0, "Hf": 0.04, "La": 0.01, "Y": 0.01}, "lowest_empty_state_shares": {"O": 0.43, "Si": 0.01, "Hf": 0.48, "La": 0.08, "Y": 0.01}, "threshold_shift_V": -1.002, "largest_force_left_eV_per_angstrom": 0.072, "dopants": {"La": {"effective_coordination_number": 5.17, "oxygen_bond_angstrom": 2.433, "share_of_its_oxygens_on_Si": 0.5, "share_of_its_oxygens_on_Hf": 0.38}, "Y": {"effective_coordination_number": 5.66, "oxygen_bond_angstrom": 2.281, "share_of_its_oxygens_on_Si": 0.57, "share_of_its_oxygens_on_Hf": 0.38}}, "Si_O_Si_bridges": 42, "oxygens_on_one_Si": 12, "O_O_bonds": 0}, "structure_from_the_learned_potentials": {"cell_angstrom": [10.5, 10.5, 30.0], "elements": "O O Si O O O O O O O Si O O O Si Si O O Si Si O O Si Si O O Si O Si Si O Si Si Si Si Si O Si Si O Si O Si O O O O O Si O O O O O O Si O O O O O O O Si O O Si O O O O O Hf O O Hf O O O O O Hf Hf Hf O Hf O O O O Hf O O O Hf O O Hf Hf O O O O O O O Hf O O O Hf Hf Hf O O O O O O O O Hf O O O Hf Hf Hf O Hf O Hf O O Hf O O O O Hf Hf Hf O O O O O O O O O La O La Y O O La Y O Y Y O La", "tags": "01011101001011010000100101111100011100000000010100001111011111011111100021121221221111222221221111221121121221112112212122112112122221121122122111111111111111111111", "positions_angstrom": [[8.918, 8.432, 8.628], [9.917, 9.961, 13.67], [9.775, 1.052, 7.395], [7.412, 7.521, 10.792], [9.735, 8.584, 11.228], [5.817, 0.871, 11.508], [4.837, 8.443, 8.226], [7.058, 5.628, 12.639], [6.283, 1.078, 8.842], [0.777, 1.049, 6.807], [4.882, 7.334, 14.29], [5.702, 6.305, 5.798], [1.017, 0.051, 10.981], [4.605, 6.394, 10.157], [7.134, 6.383, 6.67], [9.784, 8.558, 12.883], [3.78, 4.45, 5.543], [2.109, 9.531, 5.682], [1.842, 8.138, 6.524], [5.511, 2.351, 8.196], [5.643, 7.652, 12.871], [2.535, 3.349, 7.497], [4.111, 5.93, 6.194], [9.002, 3.287, 10.584], [6.579, 3.515, 7.974], [0.056, 2.286, 14.185], [0.566, 1.306, 10.1], [2.343, 6.417, 11.613], [7.118, 7.205, 12.372], [8.484, 8.614, 10.187], [4.159, 5.885, 7.818], [8.142, 3.76, 7.696], [2.794, 3.078, 9.066], [4.278, 2.341, 15.573], [2.155, 7.5, 12.831], [7.871, 4.316, 13.019], [8.94, 2.442, 7.095], [2.239, 0.499, 6.38], [9.228, 8.556, 7.038], [8.087, 7.658, 6.268], [5.133, 6.892, 8.661], [8.111, 5.044, 6.671], [3.501, 2.99, 6.232], [4.367, 2.756, 9.265], [4.866, 2.257, 6.722], [0.001, 2.629, 10.854], [2.849, 6.98, 5.875], [1.408, 4.765, 15.052], [3.508, 9.333, 8.556], [3.264, 0.193, 7.662], [6.653, 6.576, 8.212], [2.259, 8.384, 8.093], [5.28, 5.943, 15.052], [8.331, 7.866, 13.255], [5.779, 2.321, 14.897], [2.592, 10.27, 11.409], [0.204, 7.961, 6.58], [2.523, 4.467, 9.891], [7.996, 2.05, 10.606], [3.937, 4.381, 12.005], [3.035, 1.056, 12.248], [0.574, 7.545, 13.245], [8.663, 4.085, 9.207], [6.892, 0.87, 10.356], [3.428, 9.747, 10.111], [9.089, 4.268, 11.891], [3.463, 5.428, 10.876], [1.948, 1.817, 9.484], [8.378, 4.153, 14.545], [9.102, 10.183, 6.786], [2.8, 1.732, 5.45], [9.939, 0.973, 9.015], [10.279, 7.99, 24.124], [5.027, 10.465, 20.979], [0.002, 10.042, 18.55], [6.778, 2.742, 24.126], [3.302, 4.993, 18.861], [1.532, 4.036, 24.498], [3.279, 1.267, 22.736], [4.954, 5.316, 20.91], [10.277, 9.242, 22.54], [3.279, 2.741, 24.124], [3.39, 9.436, 20.404], [10.054, 9.243, 20.422], [4.895, 8.689, 15.116], [8.686, 6.345, 18.707], [8.529, 1.597, 24.55], [3.279, 6.518, 22.738], [6.78, 6.517, 22.738], [8.527, 9.286, 24.498], [8.529, 5.405, 23.025], [8.256, 8.131, 19.938], [10.28, 6.52, 22.734], [1.528, 1.595, 24.548], [1.333, 1.14, 18.581], [8.398, 2.069, 16.445], [2.955, 7.493, 20.0], [10.11, 3.678, 20.376], [3.279, 7.991, 24.125], [5.028, 1.595, 24.55], [9.164, 7.632, 17.188], [6.706, 3.226, 18.329], [10.278, 1.268, 22.737], [1.305, 1.82, 16.772], [6.661, 5.83, 19.006], [5.029, 6.845, 24.55], [4.792, 6.592, 19.181], [6.778, 9.241, 22.541], [10.278, 3.992, 22.544], [4.327, 3.655, 16.532], [6.808, 9.566, 20.27], [8.045, 1.794, 18.45], [6.78, 7.99, 24.125], [1.477, 5.002, 20.951], [1.797, 2.557, 19.983], [5.024, 4.036, 24.499], [8.525, 4.037, 24.5], [7.02, 0.149, 18.659], [6.779, 1.268, 22.738], [1.454, 10.184, 20.858], [8.531, 6.845, 24.55], [5.029, 0.155, 23.025], [0.207, 7.582, 19.397], [10.055, 2.296, 18.762], [3.278, 3.991, 22.54], [3.396, 3.693, 20.488], [6.667, 4.033, 20.27], [1.527, 0.156, 23.023], [8.592, 0.017, 20.915], [5.028, 5.406, 23.026], [5.028, 9.285, 24.498], [8.527, 0.156, 23.025], [6.778, 3.99, 22.542], [1.518, 6.627, 17.299], [0.435, 8.335, 17.372], [1.527, 9.286, 24.496], [1.787, 9.284, 16.204], [8.64, 5.196, 20.736], [3.279, 9.24, 22.541], [10.279, 2.741, 24.126], [1.623, 6.118, 19.279], [1.528, 5.406, 23.026], [1.527, 6.845, 24.55], [5.077, 2.787, 20.411], [2.98, 10.364, 18.688], [7.016, 2.996, 12.761], [8.416, 5.047, 17.178], [3.233, 2.645, 14.314], [3.86, 0.869, 16.072], [4.241, 7.084, 17.366], [2.542, 9.031, 12.472], [8.367, 1.482, 14.228], [8.253, 2.724, 20.372], [1.701, 0.588, 14.717], [3.227, 5.553, 16.113], [5.228, 8.518, 19.448], [10.409, 4.968, 18.831], [1.414, 3.835, 13.105], [6.65, 4.191, 16.229], [7.742, 10.019, 10.308], [4.872, 2.442, 12.641], [4.013, 9.327, 16.919], [3.2, 7.006, 14.007], [10.259, 3.766, 16.436]]}, "structure_after_r2SCAN": {"cell_angstrom": [10.5, 10.5, 30.0], "elements": "O O Si O O O O O O O Si O O O Si Si O O Si Si O O Si Si O O Si O Si Si O Si Si Si Si Si O Si Si O Si O Si O O O O O Si O O O O O O Si O O O O O O O Si O O Si O O O O O Hf O O Hf O O O O O Hf Hf Hf O Hf O O O O Hf O O O Hf O O Hf Hf O O O O O O O Hf O O O Hf Hf Hf O O O O O O O O Hf O O O Hf Hf Hf O Hf O Hf O O Hf O O O O Hf Hf Hf O O O O O O O O O La O La Y O O La Y O Y Y O La", "tags": "01011101001011010000100101111100011100000000010100001111011111011111100021121221221111222221221111221121121221112112212122112112122221121122122111111111111111111111", "positions_angstrom": [[8.918, 8.432, 8.628], [9.731, 9.919, 13.612], [9.775, 1.052, 7.395], [7.278, 7.614, 10.74], [9.69, 8.514, 11.196], [5.809, 0.843, 11.518], [4.837, 8.443, 8.226], [6.87, 5.624, 12.415], [6.283, 1.078, 8.842], [0.777, 1.049, 6.807], [4.774, 7.448, 14.301], [5.702, 6.305, 5.798], [0.966, 0.04, 10.959], [4.57, 6.42, 10.147], [7.134, 6.383, 6.67], [9.679, 8.503, 12.846], [3.78, 4.45, 5.543], [2.109, 9.531, 5.682], [1.842, 8.138, 6.524], [5.511, 2.351, 8.196], [5.564, 7.718, 12.882], [2.535, 3.349, 7.497], [4.111, 5.93, 6.194], [8.964, 3.293, 10.586], [6.579, 3.515, 7.974], [-0.267, 2.342, 14.008], [0.55, 1.318, 10.1], [2.281, 6.436, 11.58], [6.988, 7.219, 12.305], [8.443, 8.623, 10.167], [4.159, 5.885, 7.818], [8.142, 3.76, 7.696], [2.794, 3.078, 9.066], [3.949, 2.456, 15.424], [2.068, 7.521, 12.794], [7.702, 4.363, 12.922], [8.94, 2.442, 7.095], [2.239, 0.499, 6.38], [9.228, 8.556, 7.038], [8.087, 7.658, 6.268], [5.133, 6.892, 8.661], [8.111, 5.044, 6.671], [3.501, 2.99, 6.232], [4.367, 2.756, 9.265], [4.866, 2.257, 6.722], [-0.03, 2.651, 10.838], [2.849, 6.98, 5.875], [1.088, 4.86, 14.868], [3.508, 9.333, 8.556], [3.264, 0.193, 7.662], [6.653, 6.576, 8.212], [2.259, 8.384, 8.093], [5.132, 6.051, 15.048], [8.262, 7.742, 13.193], [5.457, 2.44, 14.758], [2.546, 10.262, 11.376], [0.204, 7.961, 6.58], [2.502, 4.479, 9.865], [7.968, 2.063, 10.606], [3.908, 4.422, 11.975], [2.98, 1.068, 12.162], [0.496, 7.544, 13.217], [8.663, 4.085, 9.207], [6.877, 0.872, 10.363], [3.41, 9.735, 10.103], [9.002, 4.295, 11.872], [3.424, 5.457, 10.86], [1.937, 1.828, 9.494], [8.123, 4.3, 14.464], [9.102, 10.183, 6.786], [2.8, 1.732, 5.45], [9.939, 0.973, 9.015], [9.756, 8.14, 23.87], [4.517, 10.59, 20.726], [-0.506, 10.183, 18.304], [6.256, 2.892, 23.873], [2.824, 5.14, 18.596], [1.009, 4.185, 24.245], [2.756, 1.417, 22.483], [4.453, 5.471, 20.658], [9.754, 9.391, 22.287], [2.756, 2.891, 23.871], [2.876, 9.564, 20.171], [9.53, 9.394, 20.161], [4.801, 8.82, 15.091], [8.215, 6.498, 18.474], [8.006, 1.746, 24.297], [2.756, 6.668, 22.485], [6.257, 6.667, 22.485], [8.005, 9.435, 24.245], [8.007, 5.555, 22.772], [7.752, 8.292, 19.699], [9.757, 6.669, 22.481], [1.005, 1.744, 24.295], [0.863, 1.253, 18.424], [8.061, 2.127, 16.302], [2.483, 7.622, 19.778], [9.626, 3.832, 20.158], [2.756, 8.141, 23.872], [4.506, 1.745, 24.296], [8.727, 7.801, 16.967], [6.301, 3.343, 18.107], [9.756, 1.418, 22.484], [0.919, 1.939, 16.621], [6.172, 5.984, 18.743], [4.507, 6.995, 24.297], [4.308, 6.74, 18.944], [6.255, 9.39, 22.288], [9.755, 4.142, 22.29], [3.968, 3.77, 16.371], [6.297, 9.722, 20.009], [7.606, 1.893, 18.279], [6.258, 8.14, 23.872], [0.986, 5.148, 20.709], [1.351, 2.686, 19.787], [4.502, 4.186, 24.246], [8.003, 4.187, 24.247], [6.486, 0.279, 18.379], [6.256, 1.418, 22.485], [0.937, 10.35, 20.6], [8.008, 6.994, 24.297], [4.506, 0.304, 22.772], [-0.246, 7.744, 19.173], [9.605, 2.418, 18.607], [2.756, 4.141, 22.287], [2.915, 3.85, 20.241], [6.186, 4.18, 20.012], [1.005, 0.305, 22.77], [8.068, 0.19, 20.632], [4.506, 5.555, 22.773], [4.505, 9.435, 24.245], [8.005, 0.306, 22.772], [6.256, 4.14, 22.289], [1.023, 6.709, 17.061], [0.009, 8.466, 17.141], [1.004, 9.435, 24.243], [1.458, 9.38, 16.052], [8.134, 5.358, 20.494], [2.756, 9.389, 22.288], [9.756, 2.891, 23.873], [1.14, 6.26, 19.038], [1.005, 5.555, 22.773], [1.005, 6.995, 24.297], [4.59, 2.944, 20.147], [2.502, 10.493, 18.467], [6.881, 3.022, 12.67], [8.009, 5.192, 16.994], [2.929, 2.743, 14.149], [3.538, 0.987, 15.924], [3.736, 7.242, 17.144], [2.473, 9.037, 12.434], [8.082, 1.459, 14.135], [7.765, 2.883, 20.171], [1.393, 0.673, 14.608], [2.848, 5.646, 15.968], [4.725, 8.688, 19.137], [9.938, 5.113, 18.625], [1.175, 3.9, 12.96], [6.288, 4.341, 16.045], [7.794, 10.069, 10.29], [4.726, 2.448, 12.548], [3.747, 9.478, 16.826], [3.097, 7.08, 13.989], [9.886, 3.902, 16.256]]}, "run_times": ["melt and quench of 2 cells with the learned potential PET-MAD, 64 runs (164 atoms): 2,555 to 6,030 s each on 4 vCPUs (AMD EPYC, Intel Xeon).", "r²SCAN relaxation, 128 runs (164 atoms): 91 to 1,056 s each on 16 vCPUs (AMD EPYC, Intel Xeon).", "HSE06 single point, 4 runs (164 atoms): 394 to 1,043 s each on 16 vCPUs (AMD EPYC, Intel Xeon)."]}